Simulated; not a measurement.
{"formula": "NaCuPO4", "space_group": "P2_1/c", "property": "Bader charges", "method": {"name": "r²SCAN+U (U = 3 eV on Cu), with Bader's analysis of the density", "program": "our DFT code", "known_error": "In our tests on over 100 crystals, our DFT code's and VASP's mean charges of an element differed by 0.01 e in the median, and by about 0.3 e at most, in perchlorates, where our DFT code's match a calculation with all the electrons."}, "notes": ["Sites are numbered by element in the order of the structure's list, and are given only where an element's atoms differ by 0.05 e or more.", "A Bader charge is not an oxidation state: in a salt it's usually smaller, and in an alloy it also counts how the atoms share the space.", "Our own script averages the atoms' charges, and gives any maximum of the density on a bond between two like atoms of a non-metal or metalloid to those atoms.", "The remaining notes are on the crystal's structure and ground state.", "In our tests on ten oxides and oxychlorides of divalent Cu, the gap in r²SCAN with a U missed measured ones by 0.4 eV on average, and was from 1.0 too narrow to 0.4 too wide.", "r²SCAN+U can choose the wrong magnetic order, or give one to a crystal that really has none."], "values": {"mean_charges_e": {"Na": 0.89, "Cu": 1.32, "P": 3.87, "O": -1.52}, "charges_of_unlike_sites_e": {"Cu1": 1.36, "Cu2": 1.28}, "mean_basin_volumes_Å3": {"Na": 7.8, "Cu": 10.1, "P": 2.8, "O": 14.0}}, "structure": {"cell": {"a": 5.009, "b": 8.866, "c": 8.001, "beta": 120.66}, "sites": [["Na", "4e", 0.1561, 0.1432, 0.6983], ["Cu", "2a", 0, 0, 0], ["Cu", "2d", 0.5, 0, 0.5], ["P", "4e", 0.3453, 0.6766, 0.2994], ["O", "4e", 0.0711, 0.6241, 0.3204], ["O", "4e", 0.2891, 0.6071, 0.1071], ["O", "4e", 0.34, 0.648, 0.7824], ["O", "4e", 0.3344, 0.1343, 0.0305]], "relaxed_in": "r²SCAN+U (U = 3 eV on Cu)", "starting_structure": "a measured one from the Crystallography Open Database"}, "ground_state": {"method": "r²SCAN+U", "program": "our DFT code", "energy_above_hull_meV_per_atom": 0, "magnetic_order": "antiferromagnetic"}, "run_times": {"this_property": ["Our DFT code, r²SCAN+U single point with Bader charges (28 atoms, 120 k-points, spin-polarised): 70 s on 16 vCPUs (AMD EPYC)."]}}